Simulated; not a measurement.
{"formula": "Cu2Cr3NbS8", "space_group": "P222_1", "property": "band gap", "method": {"name": "HSE06, without phonons or spin–orbit coupling", "program": "dft", "known_error": "In our tests HSE06 left no gap in two magnets that are measured to have one of about 1 eV or more."}, "notes": ["The calculation keeps the crystal's symmetry, so it could miss a gap that needs orbitals or charges to order, or atoms to pair.", "The remaining notes are on the crystal's structure and ground state.", "Without a U, r²SCAN can turn an insulating sulfide or selenide with moments into a metal, as r²SCAN did GaV₄S₈ in our tests, though most such metals had no gap in HSE06 either.", "r²SCAN can give a metal moments that are too large, or that the real one lacks, and can choose the wrong order."], "caution": "The crystal's structure or ground state is in some doubt; see the notes after the results.", "structure": {"cell": {"a": 7.099, "b": 9.907, "c": 6.982}, "sites": [["Cu", "2c", 0, 0.1137, 0.25], ["Cu", "2d", 0.5, 0.3632, 0.25], ["Cr", "2a", 0.5013, 0, 0], ["Cr", "4e", 0.2513, 0.2492, 0.7525], ["Nb", "2b", 0.0199, 0.5, 0], ["S", "4e", 0.0037, 0.2533, 0.5114], ["S", "4e", 0.2479, 0.4978, 0.7456], ["S", "4e", 0.2673, 0.0098, 0.7514], ["S", "4e", 0.4983, 0.2412, 0.5197]], "relaxed_in": "r²SCAN", "starting_structure": "a calculated one from the Materials Project"}, "values": {"band_gap_eV": 0.0}, "ground_state": {"method": "r²SCAN", "program": "dft", "energy_above_hull_meV_per_atom": 2, "band_gap_eV": 0.0, "magnetic_order": "antiferromagnetic", "kind_of_order_is_decided_in_this_method": false}, "notes_on_the_results": {"notes": ["The remaining notes are on the crystal's structure and ground state.", "The magnetic order is undecided, since the lowest states are too close to rank with confidence."]}, "run_times": {"this_property": ["HSE06 single point with band energies, 2 runs (56 atoms, 9 k-points, bands at 3 k-points, spin-polarised): 3.5 to 4.6 min each on 32 vCPUs (AMD EPYC).", "PBEsol+U single point, 6 runs (56 atoms, 4 k-points, spin-polarised): 41 to 68 s each on 4 vCPUs (AMD EPYC), summing to 5.5 min.", "PBEsol+U search for the lowest filling of the orbitals (56 atoms, 4 k-points, spin-polarised, light settings): 4.5 min on 16 vCPUs (AMD EPYC).", "Together these used 5.9 vCPU-hours."]}}